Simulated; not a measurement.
{"formula": "YRu2Ge3", "space_group": "Cmcm", "property": "electric field gradients and quadrupole couplings", "method": {"name": "r²SCAN", "program": "dft", "known_error": "In our tests on 74 crystals, 83 quadrupole couplings of various elements lay typically 10% from the measured ones, and within 25% four times in five, though small ones can be far off."}, "notes": ["The gradients are for atoms at rest. Vzz is the tensor's principal value of largest size. A coupling is the size of eQVzz/h, for the isotope's tabulated quadrupole moment Q (Stone, IAEA, INDC(NDS)-0833, 2021). A site's number counts its element's sites in the structure's order."], "caution": "Some of these results are doubtful; see the notes after them.", "structure": {"cell": {"a": 4.208, "b": 12.003, "c": 8.396}, "sites": [["Y", "4c", 0, 0.1927, 0.25], ["Ru", "4a", 0, 0, 0], ["Ru", "4c", 0, 0.4726, 0.25], ["Ge", "4c", 0, 0.8732, 0.25], ["Ge", "8f", 0, 0.3833, 0.5252]], "relaxed_in": "r²SCAN", "starting_structure": "a calculated one from the Alexandria database"}, "values": {"sites": {"Y": {"Vzz_1e21_V_per_m2": -3.6, "asymmetry": 0.73}, "Ru1": {"Vzz_1e21_V_per_m2": -1.47, "asymmetry": 0.15, "isotope": "101Ru", "quadrupole_coupling_size_MHz": 16.3, "highest_NQR_line_MHz": 4.87}, "Ru2": {"Vzz_1e21_V_per_m2": -1.95, "asymmetry": 0.06, "isotope": "101Ru", "quadrupole_coupling_size_MHz": 21.6, "highest_NQR_line_MHz": 6.49}, "Ge1": {"Vzz_1e21_V_per_m2": 15.0, "asymmetry": 0.34, "Vzz_axis": "along c", "isotope": "73Ge", "quadrupole_coupling_size_MHz": 70.9, "highest_NQR_line_MHz": 11.7}, "Ge2": {"Vzz_1e21_V_per_m2": -3.12, "asymmetry": 0.73, "Vzz_axis": "along a", "isotope": "73Ge", "quadrupole_coupling_size_MHz": 14.8, "highest_NQR_line_MHz": 2.35}}}, "ground_state": {"method": "r²SCAN", "program": "dft", "energy_above_hull_meV_per_atom": 103, "magnetic_order": "none"}, "notes_on_the_results": {"notes": ["By Löwdin's projections, Ge1's p orbital along the axis of Vzz holds 0.73 electrons, and the two across it 0.98 each on average; Ge2's p orbital along the axis of Vzz holds 0.95 electrons, and the two across it 0.92 each on average. These counts move charge from anions to cations, so they compare only between sites with like neighbours, and to about 0.03 electron. In our tests such counts followed large changes of a gradient, but not always those of about 10%.", "At Y, Ru1 and Ru2, a coarser mesh of k-points may change the gradient by up to a quarter, or by 0.04 × 10²¹ V/m² where it is small."]}, "run_times": {"this_property": ["r²SCAN single point with electric field gradients (12 atoms, 864 k-points): 26 s on 16 vCPUs (Intel Xeon).", "r²SCAN single point with electric field gradients (12 atoms, 400 k-points): 41 s on 4 vCPUs (Intel Xeon).", "r²SCAN single point (12 atoms, 400 k-points): 63 s on 4 vCPUs (Intel Xeon).", "Together these used 14 vCPU-minutes."]}}